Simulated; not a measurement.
{"formula": "Cs2HgSe2", "space_group": "Pbam", "property": "Seebeck coefficient against doping and temperature", "of": {"carriers": "holes"}, "method": {"name": "Boltzmann equation at a constant relaxation time, on r²SCAN's bands with spin–orbit coupling and without rVV10", "program": "The DFT code and BoltzTraP2 26.3.1", "known_error": "In our only tests with gaps over 1 eV in r²SCAN, on three oxides and TiCoSb, whose gaps reach 2.2 eV, it fell short of all 14 measured coefficients, typically by a third. Our checks add no k-points between the lines that a note describes, so a value can occasionally be off by several times what they show, above all where many bands cross near an edge, as in a supercell."}, "notes": ["Each mass is that of one parabolic band with as many holes and the same conductivity or Seebeck coefficient.", "The values without an axis are for grains of all orientations side by side.", "While one sign of carrier conducts, the coefficient depends on how the relaxation time changes with energy, and not on its length. The second set of values has scattering in proportion to the density of states, which in doped crystals missed measurements by more, nearly always falling short, and sometimes had the wrong sign.", "Doping only moves the Fermi level in the static crystal's bands, which is crude at 10²¹ per cm³. Phonon drag and polarons are left out, and whether the crystal can be so doped or so heated isn't calculated.", "The remaining notes are on the crystal's structure and ground state.", "The gap in r²SCAN+rVV10 is typically 20 to 30% too narrow, by our tests."], "caution": "Some of these results are doubtful; see the notes after them.", "structure": {"cell": {"a": 8.221, "b": 10.265, "c": 4.734}, "sites": [["Cs", "4g", 0.1057, 0.3314, 0], ["Hg", "2b", 0, 0, 0.5], ["Se", "4h", 0.2282, 0.5933, 0.5]], "relaxed_in": "r²SCAN+rVV10", "starting_structure": "a measured one from the Crystallography Open Database"}, "values": {"net_doping_per_cm3": [1e+18, 1e+19, 1e+20, 1e+21], "seebeck_coefficient_microvolt_per_K": {"300 K": [672, 474, 280, 108], "600 K": [755, 556, 359, 168], "900 K": [792, 594, 396, 200]}, "seebeck_coefficient_with_scattering_by_density_of_states_microvolt_per_K": {"300 K": [614, 416, 224, 73], "600 K": [714, 515, 319, 141], "900 K": [766, 567, 370, 181]}, "seebeck_coefficient_by_axis_microvolt_per_K": {"a": {"300 K": [670, 472, 277, 114], "600 K": [781, 583, 386, 205], "900 K": [824, 626, 428, 232]}, "b": {"300 K": [623, 425, 229, null], "600 K": [706, 507, 310, 127], "900 K": [760, 561, 364, 176]}, "c": {"300 K": [689, 490, 295, 113], "600 K": [750, 551, 353, 154], "900 K": [777, 579, 380, 180]}}, "conductivity_over_relaxation_time_1e18_per_ohm_m_s": {"300 K": [0.0096, 0.096, 0.94, 7.9], "600 K": [0.0076, 0.076, 0.75, 6.8], "900 K": [0.0064, 0.064, 0.63, 5.9]}, "conductivity_over_relaxation_time_by_axis_1e18_per_ohm_m_s": {"a": {"300 K": [0.0082, 0.082, 0.8, 6.5], "600 K": [0.0071, 0.071, 0.7, 6.7], "900 K": [0.0069, 0.069, 0.69, 6.8]}, "b": {"300 K": [0.0048, 0.047, 0.44, 2.3], "600 K": [0.0025, 0.025, 0.24, 1.7], "900 K": [0.0017, 0.017, 0.17, 1.4]}, "c": {"300 K": [0.016, 0.16, 1.6, 15], "600 K": [0.013, 0.13, 1.3, 12], "900 K": [0.011, 0.11, 1.0, 9.5]}}, "fermi_level_below_the_valence_band_top_eV": {"300 K": [-0.14, -0.08, -0.02, 0.07], "600 K": [-0.34, -0.22, -0.1, 0.04], "900 K": [-0.56, -0.38, -0.2, 0.0]}, "conductivity_mass_in_electron_masses": {"300 K": [2.9, 2.9, 3.0, 3.6], "600 K": [3.7, 3.7, 3.8, 4.2], "900 K": [4.4, 4.4, 4.5, 4.8]}, "seebeck_mass_in_electron_masses": {"300 K": [4.0, 4.0, 4.0, 3.9], "600 K": [3.8, 3.8, 3.8, 3.6], "900 K": [3.4, 3.4, 3.4, 3.2]}, "highest_power_factor_over_relaxation_time_1e10_W_per_m_K2_s": {"300 K": 10, "600 K": 19, "900 K": 24}, "doping_at_that_power_factor_per_cm3": {"300 K": 5e+20, "600 K": 9e+20, "900 K": 1e+21}, "seebeck_coefficient_at_that_power_factor_microvolt_per_K": {"300 K": 157, "600 K": 174, "900 K": 200}, "gap_of_these_bands_eV": 2.22}, "ground_state": {"method": "r²SCAN+rVV10", "program": "dft", "energy_above_hull_meV_per_atom": 0, "magnetic_order": "none"}, "notes_on_the_results": {"notes": ["The bands have a gap of 2.22 eV, against a gap of 2.31 eV without spin–orbit coupling.", "Within 0.3 eV of their top, the valence bands have maxima at the zone-boundary point k = (0.5, 0, 0) (one valley, shared by 2 bands), at a point near k = (0.5, 0, 0.08) (2 valleys, 0.27 eV lower) and at the zone-boundary point k = (0.5, 0, 0) (one valley, 0.30 eV lower). Here k is in the reciprocal axes of the conventional cell. Valleys with a barrier of under 15 meV between them count as one. Where two bands cross, the interpolation can make the crossing look like a valley.", "The sums count the calculated bands' states within 1.2 eV of the band edges, with BoltzTraP2's limit on the Fermi function's argument (fd._FD_XMAX) set to 60. For the second set, our script finds the mean squared velocity at each energy in bins of 0.005 meV, on up to eight randomly shifted k-meshes.", "BoltzTraP2 interpolated the bands from 296 k-points that symmetry leaves distinct, and misses further points near the edges by about 2 meV. The crystal's lattice planes lie up to 10.3 Å apart, so each k-point near a band edge was put on a line of 12 across the zone, at right angles to those planes. As a check, the sums were repeated with lines of half as many, and with a Fourier series that is smoother from one line to the next, each time with other random shifts. That changes the given tables of Seebeck coefficients and conductivities by 5% or less, with a coefficient's size taken as at least 86 μV/K and at most 500. Any that it changes by over 5%, or doesn't give, is null, as is an axis's coefficient wherever its conductivity is. So is any mass or power factor that rests on one, or itself changes by over 10%, or whose best doping isn't settled.", "The highest power factor is sought among the dopings of 10¹⁷ to 10²¹ per cm³ that give the coefficient the carriers' own sign, and leave the Fermi level within 0.5 eV of the gap. At 900 K it is still rising at one of those limits."]}, "run_times": {"this_property": ["r²SCAN single point, 2 runs (10 atoms): 19 s (45 k-points) and 20 s (96 k-points) on 4 vCPUs (AMD EPYC).", "r²SCAN single point with band energies (10 atoms, 45 k-points, bands at 54 k-points): 10 s on 16 vCPUs (AMD EPYC).", "r²SCAN single point with band energies, 2 runs (10 atoms, 45 k-points): 16 s (bands at 16 k-points) and 19 s (bands at 7 k-points) on 4 vCPUs (AMD EPYC).", "r²SCAN+SOC single point with band energies, 3 runs (10 atoms, 45 k-points): from 20 s (bands at 27 k-points) to 55 s (bands at 118 k-points) on 16 vCPUs (AMD EPYC), summing to 96 s.", "r²SCAN+SOC single point with band energies (10 atoms, 45 k-points, bands at 171 k-points): 90 s on 16 vCPUs (Intel Xeon).", "BoltzTraP2, band interpolation and Boltzmann transport, 3 runs (10 atoms, 12 bands): from 10 s (192 irreducible k-points) to 14 s (296 irreducible k-points) on 4 vCPUs (AMD EPYC), summing to 34 s.", "BoltzTraP2, band interpolation and search for valleys (10 atoms, 12 bands, 131 irreducible k-points): 2 s on 4 vCPUs (AMD EPYC).", "Together these used 60 vCPU-minutes."]}}